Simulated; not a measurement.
{"formula": "Li2Ba2SbAs", "space_group": "P-6m2", "property": "refractive index and optical absorption", "method": {"name": "r²SCAN+rVV10 by independent particles, moved to HSE06's gap, without excitons, local fields, phonons or spin–orbit coupling", "program": "dft", "known_error": "In our tests on 54 crystals with direct gaps over 1.2 eV, it missed the refractive index measured below the gap by 3% on average, while Abbe numbers were about a quarter too high, and absorption near the edge was often only half the measured."}, "notes": ["If p, d or f levels of Sb form a band edge, spin–orbit coupling mixes them, which can brighten a weak or forbidden transition, though not one that parity forbids, and can shrink the spread between polarisations.", "The onsets share the error of HSE06's gap. In our tests on 150 semiconductors to which it gave 1 to 4 eV, HSE06 missed the measured gap by 0.3 eV on average, and was up to about 1 eV too narrow in ionic ones.", "The remaining notes are on the crystal's structure and ground state.", "Without spin–orbit coupling, a narrow gap in r²SCAN+rVV10 of a compound of Sb, Te, Hg or Tl can be too wide as well as too narrow.", "With spin–orbit coupling a gap in r²SCAN+rVV10 is usually too narrow, so it needn't be nearer the real one than the gap without."], "caution": "Some of these results are doubtful; see the notes after them.", "values": {"refractive_index_at_long_wavelengths": 2.87, "electronic_permittivity": 8.25, "refractive_index_at_589_nm": 3.83, "refractive_index_at_589_nm_by_polarisation": {"across c": 3.93, "along c": 3.64}, "birefringence_at_long_wavelengths": 0.181, "birefringence_at_589_nm": 0.288, "abbe_number": null, "onset_of_direct_absorption_at_1_per_μm_eV": 1.52, "onset_above_band_gap_eV": 0.18, "onset_of_direct_absorption_at_10_per_μm_eV": 2.09, "direct_absorption_at_589_nm_per_μm": 11, "efficiency_of_an_ideal_solar_cell_0.5_μm_thick_by_direct_absorption_percent": 26.6}, "structure": {"cell": {"a": 4.76, "c": 8.955}, "sites": [["Li", "1a", 0, 0, 0], ["Li", "1d", "1/3", "2/3", 0.5], ["Ba", "2i", "2/3", "1/3", 0.2402], ["Sb", "1b", 0, 0, 0.5], ["As", "1c", "1/3", "2/3", 0]], "relaxed_in": "r²SCAN+rVV10", "starting_structure": "a calculated one from the Open Quantum Materials Database"}, "ground_state": {"method": "r²SCAN+rVV10", "program": "dft", "energy_above_hull_meV_per_atom": 14, "magnetic_order": "none"}, "notes_on_the_results": {"notes": ["Every transition is moved up by 0.23 eV, which makes the least direct gap 1.42 eV, as in HSE06. The band gap in HSE06 is 1.34 eV, and without phonons nothing is absorbed between the two.", "The transition across r²SCAN+rVV10's least direct gap, at Γ, is weak: its Kane energy 2|p|²/m is 0.01 eV, as a mean over polarisations (0.02 across c and 0.00 along c). That is summed over the 2 transitions within about 0.03 eV of the lowest. The first transition at that point whose mean Kane energy is 1 eV or more lies 0.07 eV higher.", "Some polarisation reaches 1 per μm at 1.49 eV, and at 2.00 eV all of them do, a spread of 0.51 eV. By axis, it is first reached at 2.00 eV across c and 1.49 eV along c.", "Up to 8 eV, the mean ε₂, smoothed by 0.1 eV, has peaks of 12 at 2.8 eV, 8.8 at 4.5 eV and 8.3 at 5.3 eV.", "Light of 589 nm lies above the direct gap, so the index there is the real part of a complex one, which we haven't tested and which can change fast with the wavelength. The mean index rises by 0.2890 from 656 to 486 nm, for an Abbe number of 9.8, which doesn't count, since the crystal absorbs at or near those wavelengths.", "Sunlight (AM1.5G) offers 35.0 mA/cm² above the band gap of 1.34 eV, of which a film 500 nm thick on a mirror, with no reflection at its front, absorbs 27.8 by direct transitions. With only the radiative loss of a perfect absorber with that gap, a film's efficiency would be 26.6%.", "Spin–orbit coupling, which is left out, narrows the least direct gap by 0.18 eV, and may move the onsets by as much."]}, "run_times": {"this_property": ["HSE06 single point with band energies (6 atoms, 108 k-points, bands at 3 k-points): 28 s on 16 vCPUs (Intel Xeon).", "r²SCAN+rVV10 single point with independent-particle optics (6 atoms, 144 k-points, 70 bands, k·p interpolation between the k-points): 22 s on 4 vCPUs (Intel Xeon).", "r²SCAN+rVV10 single point with independent-particle optics (6 atoms, 144 k-points, 1 k-point for the optics, 21 empty bands): 13 s on 4 vCPUs (Intel Xeon).", "Together these used 9.8 vCPU-minutes."]}}